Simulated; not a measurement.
{"material": "HfO2 with Y on 3.12% of the cation sites and Nb on 3.12% of the cation sites, stress-free", "series": ["Fluorite oxides with 1 Y on cation sites and 1 Nb on cation sites, in a cell of 32 formula units, stress-free: the host changes", "HfO2 with 1 X on cation sites and 1 Nb on cation sites, in a cell of 32 formula units, stress-free: the element X changes", "HfO2 with 1 Y on cation sites and 1 X on cation sites, in a cell of 32 formula units, stress-free: the element X changes", "HfO2 with n Y on cation sites and n Nb on cation sites, in a cell of 32 formula units, stress-free: the number n changes"], "method": "Plane-wave PAW DFT in our DFT code, with static nuclei, in a neutral periodic cell of 32 formula units, Hf30YNbO64. Structures were searched with the learned potential PET-MAD, which also proposed the steps, and relaxed on r²SCAN+rVV10's forces at the k-point (¼, ¼, ¼). Values in r²SCAN, PBEsol and LDA are each relaxed again in that functional, on its own lattice, and HSE06's are single points on the r²SCAN+rVV10 structures. Energies, gaps and charges are taken on four k-points that include Γ, after a search for lower electronic states, which also tries spin in the main method, and in the others if the gap is narrow. A gap is between the last filled and the first empty level there, a defect's included. The smooth cutoff is centred at 570 eV, or 510 eV in HSE06. The cell's edges are free and its angles held. The polar phase's long axis is a, its polar and spacer layers alternate along b, and its polar axis is c. Space groups are those of the pure oxides. The starting state was tested for a plateau by relaxing its atoms further, towards 0.001 eV/Å, and then its cell if they moved, and any fall of over 0.5 meV per formula unit was kept. The reversed states and any minimum on a route weren't tested so. The cations are in one fixed quasi-random arrangement. Coordinations are Hoppe's effective ones, with their weighted bond lengths. The dopants' and vacancies' sites aren't searched again in the reversed state, so it can differ in energy. Uniform reversal is a climbing elastic band on which the rows of anions along c are held in step, as is the ions' net shift along a and b. The atoms are otherwise free. A barrier is its top over the starting state. That top wasn't tested for a second unstable direction, so a lower way may lie beside it. The polarisation is half the charge that a reversal moves along c, by Berry phases. Those phases, and the images' and the reversed state's energies, are at (¼, ¼, ¼). The steepest slope is the field along c at which the band's own path would run downhill throughout. Nothing is relaxed in a field, so it only estimates the intrinsic coercive field. Real films switch by nuclei and moving walls, at lower fields. The free path holds no atoms, and its barrier depends on the cell's size. It was searched with PET-MAD, on which its way between the saddles rests. The other methods have only the saddle that is highest in the main one.", "known_errors": ["The checks against measurements give mean differences, for r²SCAN+rVV10 unless another method is named. Our marks were set beforehand. A value's is in brackets, and changes between compositions or stresses have to be within 50% of their size, with 80% going the right way.", "The polarisation by the tetragonal route, against spontaneous ones inferred from Y-doped HfO2 films: 12% off on 3 values (mark 20%). This met our marks.", "That polarisation, against √3 times the remanent one of (111) HfO2 films with Ce, Y or Zr: 2.1 times as large on 5 values (mark 20%); the changes are 46% off; 2 of 2 go the right way. This missed our marks. A remanent value counts only the part of a film that is polar and switches.", "The steepest slope of a uniform reversal's energy against its polarisation, on the route where it's least, against the coercive fields along c of (111) HfO2 films with Ce, Y or Zr: 7.7 times as large on 5 values (mark 50%). This missed our marks. Films switch by nuclei and moving walls.", "Barriers have no measured values. Other dopants weren't checked, nor the effects of vacancies or strain.", "VASP's r²SCAN+rVV10 differs by 4% on 22 barriers (of 74 meV per formula unit on average).", "In undoped crystals, on 24 barriers (of 106 meV per formula unit on average), the differences from the RPA are 5% for r²SCAN+rVV10, 7% for r²SCAN, 5% for PBEsol, 9% for LDA and 12% for HSE06.", "The free path is searched twice, the second time harder, and the lower sound one is kept. ", "Our DFT code warns that the Berry phases' mesh is coarse, but 2×2×4 k-points changed 15 polarisations by 0.3% at most.", "Another quasi-random arrangement of the dopants changed 48 uniform barriers by 11% on average, and 37 meV per formula unit at most."], "starting_state": {"r²SCAN+rVV10": {"a_b_c_A": [5.237, 5.025, 5.05], "volume_per_cation_site_A3": 33.22, "by_element": {"Y": {"coordination": 6.8, "bond_A": 2.255, "bader_charge_e": 2.25}, "Hf": {"coordination": 6.8, "bond_A": 2.131, "bader_charge_e": 2.73}, "Nb": {"coordination": 6.5, "bond_A": 2.045, "bader_charge_e": 2.88}, "O": {"coordination": 3.4, "bond_A": 2.129, "bader_charge_e": -1.36}}, "mean_anion_shifts_from_fluorite_A": {"tetragonal_along_a": 0.352, "polar_along_c": 0.285, "antipolar_along_c": 0.285}}, "gap_eV": {"r²SCAN+rVV10": 3.53, "HSE06": 4.64}}, "uniform_reversal": {"by the tetragonal structure": {"motion": "The threefold oxygens go back through their fluorite sites, and the same layers end polar.", "barrier_meV_per_formula_unit": {"r²SCAN+rVV10": 75.0, "r²SCAN": 73.4, "PBEsol": 70.2, "LDA": 70.1, "HSE06": 68.7}, "polarisation_uC_per_cm2": {"r²SCAN+rVV10": 53.8, "r²SCAN": 51.7, "PBEsol": 54.2, "LDA": 56.7}, "steepest_slope_as_a_field_there_and_back_MV_per_cm": {"r²SCAN+rVV10": [17.5, 17.4], "r²SCAN": [17.3, 16.1], "PBEsol": [16.4, 16.5], "LDA": [17.6, 17.6]}, "reversed_state's_energy_meV_per_formula_unit": {"r²SCAN+rVV10": -1.7, "r²SCAN": -1.6, "PBEsol": -1.5, "LDA": -1.5}, "r²SCAN+rVV10": {"tetragonal_minimum": "yes", "anions'_mean_travel_against_the_cations_A": 0.572, "effective_charge_of_an_anion_over_that_travel_e": -1.95, "images": {"charge_switched_uC_per_cm2": [0.0, 7.2, 14.2, 21.4, 28.5, 34.4, 53.6, 72.2, 78.8, 86.2, 93.3, 100.3, 107.6], "energy_meV_per_formula_unit": [0.0, 9.6, 32.3, 57.2, 71.8, 74.9, 68.4, 73.7, 70.2, 54.8, 30.1, 7.6, -1.7], "largest_force_left_eV_per_A": 0.03}}, "top": {"r²SCAN+rVV10": {"a_b_c_A": [5.208, 5.057, 5.06], "volume_per_cation_site_A3": 33.31, "by_element": {"Y": {"coordination": 7.4, "bond_A": 2.287, "bader_charge_e": 2.26}, "Hf": {"coordination": 6.4, "bond_A": 2.126, "bader_charge_e": 2.74}, "Nb": {"coordination": 4.7, "bond_A": 1.95, "bader_charge_e": 2.86}, "O": {"coordination": 3.1, "bond_A": 2.122, "bader_charge_e": -1.36}}, "mean_anion_shifts_from_fluorite_A": {"tetragonal_along_a": 0.292, "polar_along_c": 0.094, "antipolar_along_c": 0.063}}, "gap_eV": {"r²SCAN+rVV10": 3.8, "HSE06": 4.92}}}, "with the layers changing roles": {"motion": "The spacer layers turn polar as the polar ones turn into spacers. Halfway is the Pbcn structure, or the tetragonal one where the antipolar shift vanishes.", "barrier_meV_per_formula_unit": {"r²SCAN+rVV10": 86.6, "r²SCAN": 59.3, "PBEsol": 84.2, "LDA": 129.5, "HSE06": 45.4}, "HSE06_along_the_band": {"about": "The r²SCAN+rVV10 top is image 8, where the start is 0. HSE06 was run on each inner image whose r²SCAN+rVV10 energy over the start is positive and exceeds 80% of HSE06's at that top, and its highest counts as its top. Its own path wasn't relaxed.", "energy_by_image_meV_per_formula_unit": {"2": 30.2, "3": 42.9, "4": 38.7, "5": 14.5, "6": -5.2, "7": 15.9, "8": 41.7, "9": 45.4, "10": 31.4}}, "another_way": "In r²SCAN+rVV10 this band keeps an antipolar shift halfway, as the Pbcn structure does. A second band to the same state, begun by the tetragonal structure, has a barrier of 76.3 meV per formula unit. So this route's other values aren't for the lowest way to that state.", "polarisation_uC_per_cm2": {"r²SCAN+rVV10": 53.7, "r²SCAN": 51.8, "PBEsol": 54.2, "LDA": 56.7}, "steepest_slope_as_a_field_there_and_back_MV_per_cm": {"r²SCAN+rVV10": [15.9, 16.3], "r²SCAN": [17.8, 15.8], "PBEsol": [15.2, 15.8], "LDA": [20.4, 20.6]}, "reversed_state's_energy_meV_per_formula_unit": {"r²SCAN+rVV10": 0.4, "r²SCAN": 0.5, "PBEsol": 0.3, "LDA": 0.2}, "antipolar_shift_near_halfway_A": {"r²SCAN+rVV10": 0.4, "r²SCAN": 0.4, "PBEsol": 0.4, "LDA": 0.39}, "r²SCAN+rVV10": {"anions'_mean_travel_against_the_cations_A": 0.57, "effective_charge_of_an_anion_over_that_travel_e": -1.95, "images": {"charge_switched_uC_per_cm2": [0.0, 10.2, 21.2, 31.0, 39.2, 48.3, 53.7, 59.1, 68.3, 76.8, 86.3, 97.1, 107.3], "energy_meV_per_formula_unit": [0.0, 15.8, 51.2, 76.6, 84.5, 74.8, 64.9, 75.8, 86.7, 77.9, 51.9, 16.5, 0.4], "largest_force_left_eV_per_A": 0.04}}, "top": {"r²SCAN+rVV10": {"a_b_c_A": [5.516, 4.998, 5.125], "volume_per_cation_site_A3": 35.32, "by_element": {"Y": {"coordination": 6.3, "bond_A": 2.248, "bader_charge_e": 2.26}, "Hf": {"coordination": 5.8, "bond_A": 2.086, "bader_charge_e": 2.74}, "Nb": {"coordination": 5.6, "bond_A": 1.983, "bader_charge_e": 2.9}, "O": {"coordination": 2.9, "bond_A": 2.085, "bader_charge_e": -1.36}}, "mean_anion_shifts_from_fluorite_A": {"tetragonal_along_a": 0.484, "polar_along_c": -0.089, "antipolar_along_c": 0.315}}, "gap_eV": {"r²SCAN+rVV10": 3.98, "HSE06": 5.08}}}, "across the cation planes": {"motion": "The threefold oxygens go on through a plane of cations, by the Pbcm structure. That moves charge the opposite way to the other two routes.", "barrier_meV_per_formula_unit": {"r²SCAN+rVV10": 162.5, "r²SCAN": 176.1, "PBEsol": 162.3, "LDA": 158.1, "HSE06": 193.0}, "polarisation_uC_per_cm2": {"r²SCAN+rVV10": 68.0, "r²SCAN": 69.3, "PBEsol": 67.7, "LDA": 67.3}, "steepest_slope_as_a_field_there_and_back_MV_per_cm": {"r²SCAN+rVV10": [17.9, 18.2], "r²SCAN": [19.0, 19.3], "PBEsol": [19.5, 20.8], "LDA": [19.5, 21.3]}, "reversed_state's_energy_meV_per_formula_unit": {"r²SCAN+rVV10": 0.4, "r²SCAN": 0.5, "PBEsol": 0.4, "LDA": 0.3}, "r²SCAN+rVV10": {"anions'_mean_travel_against_the_cations_A": 0.691, "effective_charge_of_an_anion_over_that_travel_e": -2.04, "images": {"charge_switched_uC_per_cm2": [0.0, 8.1, 19.0, 33.1, 49.8, 68.8, 87.0, 103.1, 116.9, 127.9, 135.9], "energy_meV_per_formula_unit": [0.0, 10.2, 43.7, 95.8, 143.8, 162.4, 144.1, 96.8, 45.0, 11.0, 0.4], "largest_force_left_eV_per_A": 0.07}}, "top": {"r²SCAN+rVV10": {"a_b_c_A": [5.257, 4.97, 4.961], "volume_per_cation_site_A3": 32.41, "by_element": {"Y": {"coordination": 6.7, "bond_A": 2.265, "bader_charge_e": 2.24}, "Hf": {"coordination": 6.2, "bond_A": 2.117, "bader_charge_e": 2.72}, "Nb": {"coordination": 5.7, "bond_A": 2.004, "bader_charge_e": 2.86}, "O": {"coordination": 3.1, "bond_A": 2.104, "bader_charge_e": -1.35}}, "mean_anion_shifts_from_fluorite_A": {"tetragonal_along_a": 0.374, "polar_along_c": 0.624, "antipolar_along_c": 0.622}}, "gap_eV": {"r²SCAN+rVV10": 3.73, "HSE06": 4.8}}}}, "easiest_uniform_route": {"r²SCAN+rVV10": "by the tetragonal structure or with the layers changing roles (within 2 meV)", "r²SCAN": "with the layers changing roles", "note": "r²SCAN+rVV10 counts the second band with the layers changing roles. The other methods have only the first bands."}, "lowest_free_path_found": {"search": "PET-MAD relaxed 14 paths, towards 3 reversed states. The one that was kept, by its r²SCAN+rVV10 top, began as the route across the cation planes, taken by single rows of oxygen. It has 4 high summits in PET-MAD, of which r²SCAN+rVV10 refined 1. No path began from the second, lower band with the layers changing roles, which might have led to a lower one.", "barrier_meV_per_formula_unit": {"r²SCAN+rVV10": 58.0, "r²SCAN": 62.1, "PBEsol": 56.9, "LDA": 57.0}, "PET-MAD": {"deepest_well_on_the_way_under_both_polar_states_meV_per_formula_unit": 12}, "r²SCAN+rVV10": {"barrier_eV_per_cell": 1.86, "barrier_over_the_lowest_uniform_one": 0.77, "rows_of_oxygen_at_the_top": {"under a fifth of the way": 5, "on their way": 3, "over four fifths of the way": 0}}, "top": {"r²SCAN+rVV10": {"a_b_c_A": [5.229, 4.995, 5.051], "volume_per_cation_site_A3": 32.98, "by_element": {"Y": {"coordination": 6.9, "bond_A": 2.257, "bader_charge_e": 2.25}, "Hf": {"coordination": 6.7, "bond_A": 2.129, "bader_charge_e": 2.73}, "Nb": {"coordination": 6.4, "bond_A": 2.04, "bader_charge_e": 2.87}, "O": {"bond_A": 2.124, "bader_charge_e": -1.36}}, "mean_anion_shifts_from_fluorite_A": {"tetragonal_along_a": 0.349, "polar_along_c": 0.45, "antipolar_along_c": 0.452}}, "gap_eV": {"r²SCAN+rVV10": 3.58, "HSE06": 4.68}}}, "changes": {"from": "HfO2, stress-free", "the barrier to uniform reversal by the tetragonal structure, in meV per formula unit": {"r²SCAN+rVV10": -10.6, "r²SCAN": -11.2, "PBEsol": -9.6, "LDA": -8.8, "HSE06": -11.5, "methods_agree_on_the_sign": "yes"}, "the barrier to uniform reversal with the layers changing roles, in meV per formula unit": {"r²SCAN+rVV10": -6.2, "r²SCAN": -6.2, "PBEsol": -6.1, "LDA": -5.1, "HSE06": -6.6, "methods_agree_on_the_sign": "yes"}, "the barrier to uniform reversal across the cation planes, in meV per formula unit": {"r²SCAN+rVV10": -5.2, "r²SCAN": -5.9, "PBEsol": -8.2, "LDA": -8.1, "HSE06": -7.1, "methods_agree_on_the_sign": "yes"}, "the barrier on the lowest free path found, in meV per formula unit": {"r²SCAN+rVV10": -2.9, "PBEsol": -3.1, "LDA": -2.7, "methods_agree_on_the_sign": "yes"}, "the polarisation that reverses by the tetragonal structure, in μC/cm²": {"r²SCAN+rVV10": -0.1, "r²SCAN": -0.5, "PBEsol": -0.2, "LDA": -0.2, "methods_agree_on_the_sign": "too close to tell"}, "the polarisation that reverses across the cation planes, in μC/cm²": {"r²SCAN+rVV10": -0.2, "r²SCAN": 0.0, "PBEsol": 0.0, "LDA": -0.1, "methods_agree_on_the_sign": "too close to tell"}}, "r²SCAN+rVV10_structure_at_the_top_by_the_tetragonal_structure": {"cell_A": [[10.416, 0.0, 0.0], [0.0, 10.113, 0.0], [0.0, 0.0, 10.119]], "fractional_positions": {"Y": "0.0030 0.9987 0.0166", "Hf": "0.0052 0.0043 0.5143; 0.9921 0.2480 0.2622; 0.9995 0.2487 0.7633; 0.0002 0.4998 0.0139; 0.0005 0.5052 0.5164; 0.9936 0.7498 0.2660; 0.9997 0.7505 0.7669; 0.2450 0.0017 0.2614; 0.2444 0.0006 0.7614; 0.2533 0.2432 0.0081; 0.2564 0.2469 0.5122; 0.2444 0.5005 0.7621; 0.2576 0.7494 0.0140; 0.2537 0.7468 0.5112; 0.5035 0.0022 0.0125; 0.5056 0.9994 0.5112; 0.4974 0.2466 0.2638; 0.4954 0.2461 0.7630; 0.5078 0.5050 0.0085; 0.5090 0.4975 0.5129; 0.4991 0.7497 0.2587; 0.4922 0.7467 0.7586; 0.7450 0.0062 0.2610; 0.7473 0.0004 0.7650; 0.7551 0.2472 0.0107; 0.7578 0.2480 0.5164; 0.7438 0.5043 0.2628; 0.7467 0.5038 0.7635; 0.7556 0.7522 0.0108; 0.7542 0.7526 0.5150", "Nb": "0.2441 0.4993 0.2604", "O": "0.1470 0.1320 0.1449; 0.1013 0.1406 0.3940; 0.1506 0.1278 0.6379; 0.1125 0.1384 0.8866; 0.0885 0.3845 0.1550; 0.1657 0.3946 0.3985; 0.0958 0.3809 0.6454; 0.1573 0.3879 0.9032; 0.1562 0.6198 0.1458; 0.0983 0.6379 0.3968; 0.1486 0.6303 0.6438; 0.1003 0.6330 0.8984; 0.1076 0.8686 0.1582; 0.1615 0.8943 0.4108; 0.0919 0.8850 0.6542; 0.1586 0.8782 0.8973; 0.3956 0.1272 0.1372; 0.3531 0.1139 0.3905; 0.3995 0.1181 0.6387; 0.3551 0.1134 0.8897; 0.3324 0.3708 0.1606; 0.4112 0.3582 0.4089; 0.3432 0.3626 0.6576; 0.4086 0.3594 0.9106; 0.4006 0.6232 0.1347; 0.3428 0.6115 0.3804; 0.3979 0.6185 0.6315; 0.3523 0.6165 0.8859; 0.3508 0.8721 0.1514; 0.4097 0.8552 0.4070; 0.3420 0.8626 0.6545; 0.4083 0.8596 0.9058; 0.6435 0.1347 0.1405; 0.6023 0.1286 0.3892; 0.6494 0.1290 0.6404; 0.6024 0.1336 0.8918; 0.5845 0.3909 0.1575; 0.6608 0.3826 0.4034; 0.5946 0.3825 0.6546; 0.6581 0.3886 0.9051; 0.6499 0.6337 0.1387; 0.5967 0.6274 0.3871; 0.6486 0.6288 0.6379; 0.6028 0.6348 0.8873; 0.5967 0.8873 0.1525; 0.6574 0.8831 0.4000; 0.5938 0.8812 0.6510; 0.6538 0.8892 0.9047; 0.8865 0.1275 0.1463; 0.8515 0.1172 0.3948; 0.9010 0.1255 0.6403; 0.8516 0.1228 0.8864; 0.8390 0.3729 0.1472; 0.9111 0.3668 0.4019; 0.8458 0.3729 0.6491; 0.9082 0.3639 0.9006; 0.9013 0.6212 0.1450; 0.8476 0.6183 0.3957; 0.8988 0.6236 0.6459; 0.8502 0.6126 0.8981; 0.8459 0.8684 0.1527; 0.9090 0.8660 0.4032; 0.8444 0.8736 0.6460; 0.8949 0.8602 0.8930"}}, "run_times": ["tighter r²SCAN+rVV10 relaxations of the phases in our DFT code, 15 runs (96 atoms): 59 to 295 s each on 8 vCPUs (AMD EPYC, Intel Xeon).", "one route's r²SCAN+rVV10 relaxations and elastic bands in our DFT code, with starts and steps from PET-MAD, 4 runs (96 atoms): 683 to 1,623 s each on 8 vCPUs (AMD EPYC).", "a search for paths with PET-MAD, and its r²SCAN+rVV10 saddles in our DFT code, 2 runs (96 atoms): 923 to 1,678 s each on 16 vCPUs (AMD EPYC).", "r²SCAN+rVV10 single points in our DFT code, with a search for lower electronic states and Bader charges (96 atoms): 1,255 s on 16 vCPUs (AMD EPYC).", "the phases, bands and saddle relaxed again in r²SCAN, in our DFT code, with steps from PET-MAD (96 atoms): 2,420 s on 8 vCPUs (AMD EPYC).", "tighter r²SCAN relaxations of the phases in our DFT code (96 atoms): 299 s on 8 vCPUs (AMD EPYC).", "r²SCAN single points in our DFT code, with a search for lower electronic states (96 atoms): 550 s on 16 vCPUs (AMD EPYC).", "the phases, bands and saddle relaxed again in PBEsol, in our DFT code, with steps from PET-MAD (96 atoms): 1,798 s on 8 vCPUs (AMD EPYC).", "tighter PBEsol relaxations of the phases in our DFT code (96 atoms): 239 s on 8 vCPUs (AMD EPYC).", "PBEsol single points in our DFT code, with a search for lower electronic states (96 atoms): 155 s on 16 vCPUs (AMD EPYC).", "the phases, bands and saddle relaxed again in LDA, in our DFT code, with steps from PET-MAD (96 atoms): 2,623 s on 8 vCPUs (AMD EPYC).", "tighter LDA relaxations of the phases in our DFT code (96 atoms): 208 s on 8 vCPUs (AMD EPYC).", "LDA single points in our DFT code, with a search for lower electronic states (96 atoms): 135 s on 16 vCPUs (AMD EPYC).", "HSE06 single points in our DFT code, with a search for lower electronic states (96 atoms): 99 s on one H200.", "r²SCAN+rVV10 single points in our DFT code, with a search for lower electronic states and Berry phases (96 atoms): 1,563 s on 16 vCPUs (AMD EPYC).", "r²SCAN single points in our DFT code, with a search for lower electronic states and Berry phases (96 atoms): 2,514 s on 16 vCPUs (Intel Xeon).", "PBEsol single points in our DFT code, with a search for lower electronic states and Berry phases (96 atoms): 411 s on 16 vCPUs (AMD EPYC).", "LDA single points in our DFT code, with a search for lower electronic states and Berry phases (96 atoms): 414 s on 16 vCPUs (AMD EPYC).", "r²SCAN+rVV10 single points in our DFT code, with a search for lower electronic states, 3 runs (96 atoms): 212 to 243 s each on 16 vCPUs (AMD EPYC).", "HSE06 single points in our DFT code, with a search for lower electronic states (96 atoms): 88 s on one H100."]}